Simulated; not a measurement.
{"formula": "Hf4RuRh3", "space_group": "I4/mmm", "property": "Mössbauer parameters", "of": {"nucleus": "99Ru"}, "method": {"name": "r²SCAN", "program": "dft", "known_error": "In our tests its isomer shifts missed 11 measured ones by 0.06 mm/s on average, of a range of 1.9."}, "notes": ["The parameters are for atoms at rest. Velocities are for the γ ray of 89.4 keV. The coupling is eQVzz, for the excited level's tabulated quadrupole moment Q of +231 mb (Stone, IAEA, INDC(NDS)-0833, 2021).", "The isomer shift is against Ru metal, from the density at the nucleus by a straight line that is fitted to the measured shifts of 11 sites. Four of those are complex ions, which we calculated in salts of our own choice. We haven't compared this nucleus's calculated couplings with measured ones.", "Spin–orbit coupling is left out, which can move the gradients at and beside Hf. In our tests it moved some heavy elements' by next to nothing, and Bi's in Bi₂Se₃ by over half."], "values": {"sites": {"Ru": {"isomer_shift_mm_per_s": -0.03, "quadrupole_coupling_mm_per_s": -0.01, "Vzz_1e21_V_per_m2": -0.088, "asymmetry": 0, "Vzz_axis": "along c"}}}, "structure": {"cell": {"a": 4.527, "c": 13.37}, "sites": [["Hf", "8g", 0, 0.5, 0.1247], ["Ru", "2a", 0, 0, 0], ["Rh", "2b", 0, 0, 0.5], ["Rh", "4e", 0, 0, 0.2447]], "relaxed_in": "r²SCAN", "starting_structure": "a calculated one from the Alexandria database"}, "ground_state": {"method": "r²SCAN", "program": "dft", "energy_above_hull_meV_per_atom": 60, "magnetic_order": "none"}, "notes_on_the_results": {"notes": ["By Löwdin's projections, Ru's d orbitals hold 7.44 electrons, and dxy + dx²−y² − (dxz + dyz)/2 − dz² is −0.02, with z along the axis of Vzz. These counts move charge from anions to cations, so they compare only between sites with like neighbours, and to about 0.03 electron. A positive imbalance makes Vzz more positive, but uneven p orbitals, which aren't counted, often outweigh it."]}, "run_times": {"this_property": ["r²SCAN single point with electric field gradients (8 atoms, 3,087 k-points): 26 s on 16 vCPUs (Intel Xeon).", "r²SCAN single point with electric field gradients (8 atoms, 1,600 k-points): 53 s on 4 vCPUs (Intel Xeon).", "r²SCAN single point (8 atoms, 800 k-points): 39 s on 4 vCPUs (Intel Xeon).", "Together these used 13 vCPU-minutes."]}}